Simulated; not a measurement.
{"formula": "Na2S2O3", "space_group": "P2_1/c", "property": "doping limits", "method": {"name": "r²SCAN supercells of the charged native defects, at one k-point, corrected for their size, and set against HSE06's band edges", "program": "VASP 6.6.1, with our DFT code for the band edges and the permittivity, and pydefect 0.10.1 for the correction", "known_error": "Where two crystals' limits differed by 0.75 eV or more, the one with the lower value had reached the higher measured carrier density in 26 of 26 p-type pairs, mostly against three oxides, and 36 of 47 n-type ones, and in wide gaps the limits can be too hopeful by 0.7 eV or more."}, "notes": ["The limits are from vacancies of Na, S and O; the vacancy of a whole S₂O₃ group; interstitial Na, S and O; the antisites Na on S, Na on O, S on Na, S on O, O on Na and O on S. Net charges are in brackets, with any spin. The elements' usual charges are no guide here, so each is taken with its electrons paired at growing charges of both signs, up to one that is too great for it, and beyond 4 only as far as its ions' full charges lead. One that involves only Na keeps its usual charge, though. Unpaired electrons are tried where one of those states has a level for them. A listed state needn't be the defect's stable one anywhere in the gap, and at a high charge may include carriers that the host traps beside it. A defect that rebuilds its bonds in a way that wasn't calculated may cost less, which would make a limit too hopeful. No group was calculated as an interstitial. The supercell has 56 atoms, and its images lie 10.0 Å apart. There, at one mean-value k-point, away from Γ, VASP relaxed 221 defect structures with PBEsol, and then, with r²SCAN, each defect's best at each charge that it held. A relaxation stops, often at its first step in the second functional, once it is predicted to gain under 4 meV more in the first or 8 meV in the second, and that gain is counted. One that runs out of steps may have up to 50 meV left. The size correction (after Kumagai and Oba) uses a static permittivity of 5.3 to 6.7 by axis.", "A limit is the Fermi level at which the first of these native defects costs nothing, and says nothing of whether a dopant dissolves or is shallow.", "The remaining notes are on the crystal's structure and ground state.", "The gap in r²SCAN is typically 20 to 30% too narrow, by our tests."], "caution": "Some of these results are doubtful; see the notes after them.", "structure": {"cell": {"a": 8.48, "b": 8.077, "c": 6.4, "beta": 96.81}, "sites": [["Na", "4e", 0.0464, 0.1967, 0.1236], ["Na", "4e", 0.4177, 0.6261, 0.7046], ["S", "4e", 0.2331, 0.5479, 0.2044], ["S", "4e", 0.2883, 0.1047, 0.4753], ["O", "4e", 0.1182, 0.0372, 0.824], ["O", "4e", 0.1634, 0.7041, 0.1163], ["O", "4e", 0.3834, 0.5857, 0.3394]], "relaxed_in": "r²SCAN", "starting_structure": "a measured one from the Crystallography Open Database"}, "values": {"host_band_gap_eV": 5.68, "p_type_limit_above_valence_band_eV": null, "n_type_limit_below_conduction_band_eV": 2.23, "growth_for_these_limits": "the best for each doping", "are_only_lower_bounds": true}, "ground_state": {"method": "r²SCAN", "program": "our DFT code", "energy_above_hull_meV_per_atom": 44, "magnetic_order": "none"}, "notes_on_the_results": {"notes": ["Aligned by the mean electrostatic potential, HSE06's valence-band top lies 0.55 eV below r²SCAN's, and its conduction-band bottom 0.29 eV above r²SCAN's, whose gap is 4.84 eV with the supercell's settings. The chemical potentials are bounded by the crystal's competing phases, calculated in our DFT code with r²SCAN at 0 K, and by O₂ at 1000 K and 1 bar, with free energies from CODATA and the NIST-JANAF tables. Any lower form of its own formula is ignored. These energies put the crystal 44 meV per atom above its competing phases of other formulas, so it is taken as level with them, which narrows the chemical potentials' range or fixes them.", "p-type limit: not settled, since the whole cell rearranged around O on S (2+), which might pin first. The structures that did settle put it at 1.26 eV or more, counted from the valence-band top into the gap. With the Fermi level at that value, interstitial Na (+) costs nothing. This is with chemical potentials, counted from the elements at 0 K, of −2.13 eV for Na, 0.00 eV for S and −2.38 eV for O, in equilibrium with elemental S, solid Na₂S₅ from the Materials Project and solid Na₂SO₄ from the Materials Project.", "In that growth, with the Fermi level at the valence-band top, the formation energies, in the order in which the donors would pin it, are −1.26 eV for interstitial Na (+), −2.11 eV for the S₂O₃ vacancy (2+), −0.72 eV for Na on O (+), −0.96 eV for Na on O (2+, spin 1/2), −0.42 eV for Na on S (+), −0.52 eV for S on O (2+), −0.52 eV for interstitial S (2+), −0.09 eV for the S vacancy (+, spin 1/2), −0.16 eV for S on O (3+, spin 1/2), 0.08 eV for interstitial S (+, spin 1/2), 0.11 eV for S on Na (+), 0.32 eV for interstitial O (2+), 0.46 eV for the S₂O₃ vacancy (+, spin 1/2), 0.61 eV for interstitial O (+, spin 1/2), 0.72 eV for S on O (+, spin 1/2), 2.38 eV for O on Na (2+, spin 1/2) and 2.44 eV for O on Na (+). Where a defect costs more at a greater charge, by these energies it never takes that charge with the Fermi level in the gap. For the O vacancy (2+), the O vacancy (4+), the S₂O₃ vacancy (4+), interstitial S (4+), interstitial S (6+), a lower form of interstitial O (2+), interstitial O (4+), Na on S (3+), Na on S (2+), Na on O (3+), S on Na (3+), S on Na (5+), a lower form of S on O (2+), S on O (4+), S on O (6+), S on O (8+), a lower form of O on Na (+), O on Na (3+) and O on S (4+) there is only a rough estimate from PBEsol, by which each would pin the Fermi level later. Interstitial Na (+) has 4 O at 2.22 to 2.60 Å and 1 S at 2.66 Å, and 2 Na atoms have moved 0.9 Å away from it.", "n-type limit: 2.23 eV, counted from the conduction-band bottom into the gap. With the Fermi level there, the Na vacancy (−) costs nothing. This is with chemical potentials, counted from the elements at 0 K, of −2.10 eV for Na, −0.01 eV for S and −2.39 eV for O, in equilibrium with solid Na₂S₅ from the Materials Project, solid Na₂SO₄ from the Materials Project and solid NaS₂ from the Materials Project.", "In that growth, with the Fermi level at the conduction-band bottom, the formation energies, in the order in which the acceptors would pin it, are −2.23 eV for the Na vacancy (−), −1.42 eV for S on Na (−), −2.34 eV for the O vacancy (2−), −1.84 eV for the S vacancy (2−), −1.66 eV for interstitial S (2−), −0.82 eV for the O vacancy (−, spin 1/2), −1.40 eV for S on O (2−), −1.19 eV for interstitial O (2−), −1.37 eV for S on O (3−, spin 1/2), −0.31 eV for the S vacancy (−, spin 1/2), −0.45 eV for O on Na (2−, spin 1/2), −0.18 eV for interstitial S (−, spin 1/2), −0.01 eV for O on Na (−), 0.41 eV for S on O (−, spin 1/2), 0.44 eV for interstitial O (−, spin 1/2) and 5.72 eV for Na on S (−, spin 1). Where a defect costs more at a greater charge, by these energies it never takes that charge with the Fermi level in the gap. For the S vacancy (4−), the S vacancy (6−), the O vacancy (4−), the S₂O₃ vacancy (2−), the S₂O₃ vacancy (4−), the S₂O₃ vacancy (6−), interstitial S (4−), interstitial O (4−), a lower form of Na on S (−, spin 1), Na on S (3−), Na on S (5−), Na on S (2−), Na on O (−), Na on O (3−), S on Na (3−), S on Na (2−), a lower form of S on O (2−), S on O (4−), a lower form of O on Na (−), O on Na (3−), O on S (2−), O on S (4−), O on S (6−), O on S (8−) and O on S (3−) there is only a rough estimate from PBEsol, by which each would pin the Fermi level later. Around the Na vacancy (−), its 5 nearest O (at first 2.35 to 2.58 Å away) move about 0.15 Å outwards, and its nearest S (at first 2.85 Å away) moves about 0.1 Å inwards.", "HSE06 often falls short in a gap this wide. DD-RSH-CAM, a hybrid whose exact exchange follows the crystal's screening in r²SCAN, puts the band edges 7.9 eV apart, by our DFT code and without spin–orbit coupling. In oxides that is often 0.5 eV or more too wide. With its edges in place of HSE06's, the same defects would give an n-type limit of 3.06 eV. That can't be trusted across so large a difference, but the limits from HSE06 are probably too hopeful.", "The S vacancy (2+) is left out, since it doesn't hold that charge here, and takes electrons from the valence band or from distant atoms. O on S (−) is left out, since it doesn't hold that charge here, and gives electrons to the conduction band or to distant atoms. Whether a defect holds a charge was tested only in PBEsol or r²SCAN, so a state that is left out might be held with the Fermi level between r²SCAN's band edge and HSE06's. One of the runs for each of interstitial S (6+), Na on S (3−) and O on Na (3−) gave no usable energy, so a cheaper form may have been missed."]}, "run_times": {"this_property": ["Our DFT code, r²SCAN single point (28 atoms, 24 k-points): 21 s on 4 vCPUs (Intel Xeon).", "Our DFT code, HSE06 single point with band energies (28 atoms, 12 k-points, bands at 2 k-points): 82 s on 16 vCPUs (Intel Xeon).", "Our DFT code, r²SCAN single point with band energies (28 atoms, 54 k-points, bands at 4 k-points): 9 s on 16 vCPUs (Intel Xeon).", "Our DFT code, r²SCAN DFPT Γ-point phonons, permittivity and Born charges with their ground state (28 atoms, 24 k-points, further k-points of its own for the field's response): 1.9 min on 16 vCPUs (Intel Xeon).", "pydefect, finite-size charge corrections, 253 runs: 1 to 3 s each on 4 vCPUs, summing to 8.2 min.", "Our DFT code, r²SCAN DFPT permittivity and Born charges with their ground state (28 atoms, 24 k-points, further k-points of its own for the field's response): 19 s on 16 vCPUs (AMD EPYC).", "Our DFT code, RPA@r²SCAN dielectric matrix at one q-point with its ground state (28 atoms, 2 k-points, 1,816 empty bands, 150 eV screening cutoff): 63 s on 16 vCPUs (Intel Xeon).", "Our DFT code, DD-RSH-CAM single point (28 atoms, 12 k-points): 43 s on 16 vCPUs (Intel Xeon).", "Our DFT code, DD-RSH-CAM's screened stand-in single point with band energies (28 atoms, 12 k-points, bands at 2 k-points): 76 s on 16 vCPUs (Intel Xeon).", "Its runs, timed or not, include those on the perfect crystal, and any on an element, but not those behind its hull of competing phases."]}}